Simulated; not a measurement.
{"formula": "Sr3MoO6", "space_group": "C2/m", "property": "electronic permittivity and Born charges", "method": {"name": "HSE06 perturbation theory, with the ions held, on the structure from r²SCAN", "program": "dft", "known_error": "In our tests of HSE06 on 19 crystals without moments, the electronic permittivity was typically 2% from the measured one, and at worst 35% too low."}, "notes": ["The indices and the reflectance, at normal incidence, hold well below the gap and above the vibrations, and the polarisability is by Clausius and Mossotti's relation. A single permittivity is a mean over directions, and the single index and the reflectance follow from the mean electronic permittivity. The principal indices are listed lowest first, and the birefringence is their spread.", "Tensors have x along a and y in the plane of a and b, and a Born tensor is that of the atom at its site's listed position, with a row for each direction of the field. An element's sites are numbered in the structure's order.", "The structure's stability wasn't tested in HSE06.", "The remaining notes are on the crystal's structure and ground state.", "The gap in r²SCAN is typically 20 to 30% too narrow, by our tests."], "structure": {"cell": {"a": 10.072, "b": 5.887, "c": 5.981, "beta": 123.44}, "sites": [["Sr", "2a", 0, 0, 0], ["Sr", "4i", 0.2442, 0, 0.7227], ["Mo", "2d", 0, 0.5, 0.5], ["O", "4i", 0.2882, 0, 0.1796], ["O", "8j", 0.064, 0.271, 0.3481]], "relaxed_in": "r²SCAN", "starting_structure": "a calculated one from the Alexandria database"}, "values": {"electronic_permittivity": 3.98, "refractive_index": 1.99, "principal_refractive_indices": [1.984, 1.99, 2.008], "birefringence": 0.024, "reflectance_below_the_gap": 0.11, "electronic_polarisability_Å3_per_formula_unit": 17.6, "electronic_permittivity_tensor": [[4.0, 0, 0.04], [0, 3.96, 0], [0.04, 0, 3.97]], "born_charges_e": [{"site": "Sr1", "mean": 3.03, "tensor": [[2.85, 0, -0.43], [0, 2.94, 0], [0.43, 0, 3.31]]}, {"site": "Sr2", "mean": 2.52, "tensor": [[2.51, 0, 0.09], [0, 2.57, 0], [-0.22, 0, 2.47]]}, {"site": "Mo", "mean": 7.45, "tensor": [[7.76, 0, 0.13], [0, 7.34, 0], [0.18, 0, 7.25]]}, {"site": "O1", "mean": -2.58, "tensor": [[-2.61, 0, -1.29], [0, -1.55, 0], [-1.26, 0, -3.6]]}, {"site": "O2", "mean": -2.59, "tensor": [[-2.61, 1.08, 0.68], [1.11, -3.08, -0.75], [0.59, -0.7, -2.08]]}]}, "ground_state": {"method": "r²SCAN", "program": "dft", "energy_above_hull_meV_per_atom": 32, "magnetic_order": "none"}, "notes_on_the_results": {"notes": ["The remaining notes are on the crystal's structure and ground state.", "The crystal lies 32 meV per atom above another structure of this formula, one built by analogy with a form of Sr₃WO₆, in space group P1."]}, "run_times": {"this_property": ["HSE06 single point (10 atoms, 3×3×3 k-mesh): 8 s on 16 vCPUs (AMD EPYC).", "HSE06 DFPT permittivity and Born charges with their ground state (10 atoms, 3×3×3 k-mesh, further k-points of its own for the field's response): 41 s on 16 vCPUs (AMD EPYC).", "Together these used 13 vCPU-minutes."]}}